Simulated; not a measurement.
{"subject": "Segregation of V to the coincidence interface of Mo(110) with O-terminated α-quartz SiO2(0001)", "series": ["Guests at the coincidence interface of Mo(110) with O-terminated α-quartz SiO2(0001), in which the guest changes", "V at the interfaces of Mo (bcc), in which the other material or the faces that meet changes"], "method": "Plane-wave PAW r²SCAN, at a cutoff of 540 eV, with no spin–orbit coupling, zero-point energy or entropy. The periodic cell has 203 sites and one guest for every 1.19 nm² of the interface, 9.5 Å from its images. Its size is fixed, and its second interface, whose atoms are held, is 12.6 Å away across the Mo. The learned potential PET-MAD proposed forms at the interface from 48 starts. r²SCAN relaxed 8 of those forms, mostly the likeliest to be lowest. The perfect crystal, in a cell of 128 sites, was searched likewise. The starts had the guest both on sites and in holes, and an atom that it replaces goes to the perfect crystal. A guest beside a vacancy wasn't tried, and a large one may lie lower there. Nor was it tried on the sites of the SiO2 or inside that, where it may lie lower. Relaxations ran to 0.015 eV/Å, looser than the program's default, on 3 k-points with a Gaussian smearing of 0.25 eV. Each energy is a single point on 20 k-points, at a smearing of 0.15 eV, with a search for lower electronic states, extrapolated to no smearing. In those the program solves a few k-points and interpolates to the rest, which isn't its default, and the search's trials take a coarser mesh. The other cells' meshes are about as dense. The other methods are such single points on r²SCAN's lowest structures, scaled to their own volume of Mo: PBEsol (510 eV, lengths × 0.9932) and RPBE (510 eV, lengths × 1.008). Neighbours are an element's atoms up to 1.25 times as far as its nearest. A segregation energy is a form's energy less that of the guest's lowest form in the perfect crystal, so a negative one means that the interface binds it. Whether the guest would dissolve or precipitate isn't tested.", "known_errors": "In our tests on 6 cases at interfaces, twice the area moved the lowest segregation energy by 0.04 eV on average (8% of the mean size, and at most 0.11 eV), and the change in the work of separation by 0.07 eV on average (8% of the mean size, and at most 0.18 eV). Harder searches on other potentials found a form over 0.05 eV lower, in the bulk or at the interface, in none of 20 random cases, and on the faces in 4 of 20. None of those tests had a compound wire or SiO2. ", "lab_check": "Too few measurements could be compared to pass or fail our segregation energies at interfaces. Against the only one, a loosely measured enthalpy at Al's interface with Al₂O₃, r²SCAN bound the guest too weakly, by 57% of the measured size.", "clean_interface": {"method": "r²SCAN", "surface_cells_of_wire_and_partner": [17, 6], "angle_between_their_shortest_lattice_vectors_deg": 4.7, "wire_strain_percent": 0, "partner_principal_strains_percent": [-0.9, -4.3], "wire_thickness_A": 12.6, "partner_thickness_A": 11.2, "wire_atoms_in_a_full_layer": 17, "wire_atoms_added_at_the_interface": -1, "wires_outer_layers": [{"atoms": 16, "spacing_from_the_partners_first_layer_A": 1.59}], "pairs_across_the_interface": {"Mo-O": {"shortest_A": 2.06, "within_2.64_A": {"pairs_per_nm2": 23.5, "mean_A": 2.2}}, "Mo-Si": {"shortest_A": 2.78, "within_3.18_A": {"pairs_per_nm2": 8.4, "mean_A": 3.01}}}, "parted_face": "The faces keep the interface's own arrangement or number of atoms, so they aren't both perfect.", "work_of_adhesion_against_a_perfect_face_J_m2": 6.02, "work_of_parting_one_layer_within_the_wire_J_m2": 5.9, "bonds_that_the_partners_bare_face_formed_A": {"O-O": [1.44, 1.45, 1.61, 1.62]}, "partner": "Every layer of it has distorted, by 0.21 to 0.85 Å.", "found_by": "learned potentials' searches over translations and the number of the wire's atoms, with the lowest forms relaxed in r²SCAN. The orientation and termination were chosen, and the interface was kept sharp."}, "in_the_perfect_crystal": [{"form": "in place of Mo", "r²SCAN": {"site_without_the_guest": {"neighbours": "14 Mo at a mean 2.91 Å", "Voronoi_volume_A3": 15.6}, "guest_to_neighbours_A": {"Mo": [2.71, 2.71, 2.71, 2.71, 2.71, 2.71, 2.71, 2.71, 3.14, 3.14, 3.14, 3.14, 3.14, 3.14]}, "guest_Voronoi_volume_A3": 15.4, "largest_move_of_the_host_A": 0.02, "guest_Bader_charge_e": 0.75, "guest_Hirshfeld_moment_muB": 0.0}, "PBEsol": {"guest_Hirshfeld_moment_muB": 0.0}, "RPBE": {"guest_Hirshfeld_moment_muB": 0.0}}], "at_the_interface": [{"form": "in place of Mo, 0.9 Å from the plane", "such_places_per_nm2": 0.84, "r²SCAN": {"site_without_the_guest": {"neighbours": "2 O at a mean 2.13 Å, 8 Mo at a mean 2.81 Å and 1 Si at a mean 2.78 Å", "Voronoi_volume_A3": 14.8}, "guest_to_neighbours_A": {"O": [1.97, 2.1], "Mo": [2.57, 2.62, 2.63, 2.68, 2.72, 3.01, 3.02, 3.13, 3.19], "Si": [2.7]}, "guest_Voronoi_volume_A3": 14.1, "largest_move_of_the_host_A": 0.15, "guest_Bader_charge_e": 0.96, "guest_Hirshfeld_moment_muB": 0.0, "segregation_energy_eV": -0.54}, "PBEsol": {"guest_Hirshfeld_moment_muB": 0.0}, "RPBE": {"guest_Hirshfeld_moment_muB": 0.0}}, {"form": "in place of Mo, 0.8 Å from the plane", "such_places_per_nm2": 0.84, "r²SCAN": {"site_without_the_guest": {"neighbours": "2 O at a mean 2.13 Å, 8 Mo at a mean 2.80 Å and 1 Si at a mean 2.81 Å", "Voronoi_volume_A3": 14.8}, "guest_to_neighbours_A": {"O": [1.97, 2.1], "Mo": [2.6, 2.62, 2.64, 2.66, 2.67, 3.0, 3.05, 3.1, 3.24]}, "guest_Voronoi_volume_A3": 14.0, "largest_move_of_the_host_A": 0.17, "guest_Bader_charge_e": 0.96, "guest_Hirshfeld_moment_muB": 0.0, "segregation_energy_eV": -0.53}}, {"form": "in place of Mo, 0.7 Å from the plane", "such_places_per_nm2": 0.84, "r²SCAN": {"site_without_the_guest": {"neighbours": "2 O at a mean 2.13 Å and 6 Mo at a mean 2.77 Å", "Voronoi_volume_A3": 15.2}, "guest_to_neighbours_A": {"O": [1.97, 2.07], "Mo": [2.51, 2.74, 2.75, 2.79, 2.85, 3.06, 3.11]}, "guest_Voronoi_volume_A3": 14.8, "largest_move_of_the_host_A": 0.1, "guest_Bader_charge_e": 1.05, "guest_Hirshfeld_moment_muB": 1.0, "segregation_energy_eV": -0.33}}, {"form": "in place of Mo, 0.9 Å from the plane", "such_places_per_nm2": 0.84, "r²SCAN": {"site_without_the_guest": {"neighbours": "1 O at a mean 2.12 Å and 10 Mo at a mean 2.86 Å", "Voronoi_volume_A3": 15.0}, "guest_to_neighbours_A": {"O": [1.99], "Mo": [2.52, 2.6, 2.6, 2.71, 2.78, 2.92, 3.04, 3.05, 3.07, 3.12]}, "guest_Voronoi_volume_A3": 14.5, "largest_move_of_the_host_A": 0.14, "guest_Bader_charge_e": 0.87, "guest_Hirshfeld_moment_muB": 0.79, "segregation_energy_eV": -0.32}}, {"form": "in place of Mo, 0.7 Å from the plane", "such_places_per_nm2": 0.84, "r²SCAN": {"site_without_the_guest": {"neighbours": "2 O at a mean 2.12 Å and 6 Mo at a mean 2.77 Å", "Voronoi_volume_A3": 15.2}, "guest_to_neighbours_A": {"O": [1.98, 2.06], "Mo": [2.52, 2.75, 2.75, 2.78, 2.87, 3.05, 3.13]}, "guest_Voronoi_volume_A3": 14.9, "largest_move_of_the_host_A": 0.09, "guest_Bader_charge_e": 1.05, "guest_Hirshfeld_moment_muB": 1.01, "segregation_energy_eV": -0.3}}, {"form": "in place of Mo, 0.8 Å from the plane", "such_places_per_nm2": 0.84, "r²SCAN": {"site_without_the_guest": {"neighbours": "2 O at a mean 2.20 Å and 10 Mo at a mean 2.90 Å", "Voronoi_volume_A3": 14.3}, "guest_to_neighbours_A": {"O": [2.02, 2.16], "Mo": [2.65, 2.69, 2.71, 2.71, 2.73, 2.78, 3.12, 3.13, 3.15, 3.23]}, "guest_Voronoi_volume_A3": 13.8, "largest_move_of_the_host_A": 0.18, "guest_Bader_charge_e": 1.0, "guest_Hirshfeld_moment_muB": 0.38, "segregation_energy_eV": -0.25}}, {"form": "in place of Mo, 0.7 Å from the plane (the tightest site)", "such_places_per_nm2": 0.84, "r²SCAN": {"site_without_the_guest": {"neighbours": "3 O at a mean 2.34 Å, 7 Mo at a mean 2.78 Å and 1 Si at a mean 2.90 Å", "Voronoi_volume_A3": 14.2}, "guest_to_neighbours_A": {"O": [2.14, 2.28, 2.36], "Mo": [2.6, 2.62, 2.63, 2.73, 2.82, 2.87, 3.12, 3.2], "Si": [2.81]}, "guest_Voronoi_volume_A3": 13.6, "largest_move_of_the_host_A": 0.15, "guest_Bader_charge_e": 0.97, "guest_Hirshfeld_moment_muB": 0.0, "segregation_energy_eV": -0.2}}, {"form": "in place of Mo, 2.9 Å from the plane (the roomiest site)", "such_places_per_nm2": 0.84, "r²SCAN": {"site_without_the_guest": {"neighbours": "13 Mo at a mean 2.93 Å", "Voronoi_volume_A3": 17.5}, "guest_to_neighbours_A": {"Mo": [2.6, 2.69, 2.69, 2.71, 2.73, 2.77, 2.8, 3.03, 3.11, 3.14, 3.19, 3.21, 3.23]}, "guest_Voronoi_volume_A3": 17.2, "largest_move_of_the_host_A": 0.04, "guest_Bader_charge_e": 0.77, "guest_Hirshfeld_moment_muB": 0.0, "segregation_energy_eV": 0.21}}], "lowest_form": {"segregation_energy_eV": {"r²SCAN": -0.54, "PBEsol": -0.55, "RPBE": -0.51}, "agreement": "The methods agree on the sign. In r²SCAN, PBEsol and RPBE the interface binds the guest. They span 0.04 eV, or 7% of the largest."}, "cohesion": {"method": "The cell is parted between its two materials by 13 Å of vacuum, with a dipole correction, and relaxed. The change in the work of separation is the guest's energy on the faces less that in its lowest form at the interface (Rice and Wang's measure), so a positive one strengthens it and a negative one embrittles it. This is ideal brittle parting, with no plasticity, and it matters only as far as the guest gathers there. r²SCAN relaxed 4 of the potential's forms on the faces. Some places that would also draw an added Mo atom out of the perfect crystal aren't counted for an added guest. The two materials stay joined at the cell's second interface.", "lab_check": "This sort missed its lab check, of the sign of a guest's effect on adhesion. With the guest in the lowest form that counted on either face, r²SCAN (in some cases r²SCAN+rVV10) had the right sign in 12 of 13 cases where it lowers a measured adhesion, and in 6 of 11 where it raises one (3 of 11 before we found values on oxides' faces unsound, and stopped counting them). With the guest kept on the wire's face those were 9 of 13 and 9 of 11. Most of the measurements are loose, and a bare face can be far more reactive than a real one.", "doubts": ["The bare oxygen-rich face is far more reactive than a real one, and the lowest way of pairing its oxygens wasn't searched for.", "Some of these results are doubtful; see the notes after them."], "with_the_guest_on_the_face_of_the_wire": {"form": "in place of Mo, 2.2 Å beneath the outermost plane of the face of Mo", "r²SCAN": {"site_without_the_guest": {"neighbours": "14 Mo at a mean 2.88 Å", "Voronoi_volume_A3": 15.2}, "guest_to_neighbours_A": {"Mo": [2.64, 2.65, 2.68, 2.69, 2.7, 2.7, 2.73, 2.74, 2.99, 2.99, 3.12, 3.12, 3.13, 3.14]}, "guest_Voronoi_volume_A3": 14.9, "largest_move_of_the_host_A": 0.05, "guest_Bader_charge_e": 0.78, "guest_Hirshfeld_moment_muB": 0.0, "change_in_work_function_eV": -0.01, "segregation_energy_eV": -0.07}, "PBEsol": {"guest_Hirshfeld_moment_muB": 0.0}, "RPBE": {"guest_Hirshfeld_moment_muB": 0.0}, "change_in_work_of_separation_eV_per_guest": {"r²SCAN": 0.47, "PBEsol": 0.48, "RPBE": 0.45}, "at_this_coverage": {"r²SCAN": {"J_m2": 0.06, "percent_of_the_clean_work": 1.0}}, "agreement": "The methods agree on the sign. In r²SCAN, PBEsol and RPBE it raises the work of this parting, which may not be the easiest. They span 0.03 eV, or 6% of the largest."}, "with_the_guest_on_the_face_of_the_other_material": "No value is given. That parting may be the easier one.", "notes_on_the_results": {"doubts": ["In r²SCAN, PBEsol and RPBE, on the faces, the cell without the guest is magnetic, and the guest can change its moments.", "The clean Mo parts more easily within itself, so this isn't where the joint would break, and its own atoms may also gain by staying on the other face.", "So its faces are metastable, and the value of a guest that disturbs them is unsure by up to about 4.3 eV."]}}, "structure": {"about": "The lowest form at the interface, relaxed in r²SCAN, in Å, from the guest outwards. The interface is normal to z.", "cell": [[-5.457, 7.718, 0.0], [-11.824, -5.145, 0.0], [0.071, -0.825, 23.797]], "atoms": "V 0.00 0.00 0.00; O -1.01 0.01 1.68; O 1.20 0.94 1.44; Mo 0.82 1.27 -2.08; Mo -2.61 0.02 0.15; Mo 2.63 -0.06 0.11; Mo -1.00 -1.31 -2.11; Si 0.23 0.34 2.67; Mo 0.77 -2.60 0.11; Mo 1.70 -1.32 -2.10; Mo -1.89 1.26 -1.99; Mo -1.94 -2.46 -0.07; Mo 1.85 2.60 0.20; O -0.73 -2.70 1.67; O 1.12 -0.88 3.24; O -3.34 1.30 1.80; O -0.13 1.11 4.05; Mo 3.52 1.23 -2.06; Mo -0.13 3.82 -1.99; Mo 3.47 -2.56 0.04; Mo -0.11 -0.02 -4.32; O 1.27 3.70 1.86; Mo -0.10 -3.88 -2.07; O 2.19 -3.59 1.50; O 4.16 0.09 1.67; Mo -3.75 -1.32 -2.10; Mo -3.92 2.49 0.21; O -1.62 2.94 3.27; O -2.99 -0.61 3.64; Si -1.39 -3.81 2.64; O -4.52 -0.92 1.50; Si -4.06 0.12 2.67; Mo 2.62 -0.04 -4.33; Mo 4.32 2.68 0.08; Mo 2.58 3.85 -2.10; Mo 4.44 -1.33 -2.13; Mo 0.63 5.06 0.20; Mo -1.02 2.54 -4.31; Mo 0.81 -2.62 -4.31; Si 1.67 -1.59 4.59; Mo -2.82 -0.04 -4.31; Mo -2.85 3.81 -2.07; Mo -4.60 1.22 -2.11; Mo -2.85 -3.88 -2.06; Mo 1.71 2.52 -4.31; Si -1.09 2.28 4.63; Mo 5.36 -0.17 -0.06; Mo -1.92 -2.61 -4.32; Mo -0.90 -5.35 0.04; O -2.43 -3.18 3.68; Si 3.32 -3.38 2.71; Mo -4.71 -2.81 0.25; O 4.46 -2.63 1.85; O 2.71 -2.67 4.02; Mo -5.59 -0.04 -0.06; O -2.13 -4.91 1.68; O 3.89 1.61 3.81; O -0.22 -4.55 3.47; Si 4.95 1.07 2.71; Si -2.98 -1.94 4.54; O 0.41 -2.24 5.36; Si 2.13 4.79 2.72; Mo 3.53 -2.63 -4.33; Mo 3.56 5.08 -0.05; O 2.47 -0.66 5.65; Mo -3.74 2.53 -4.31; O 5.54 2.28 1.78; O -2.31 1.75 5.55; Mo -3.75 -5.02 0.23; O 3.43 4.16 3.45; O -2.08 -1.61 5.83; O -5.29 0.60 3.60; O -0.24 3.28 5.57; Si 3.64 3.01 4.57; O 2.50 5.89 1.56; O 2.33 2.88 5.47; Mo 4.44 2.53 -4.34; Mo 0.81 1.24 -6.54; Mo 6.27 1.23 -2.07; Mo 0.79 5.11 -4.31; Mo -1.02 -1.34 -6.53; Si -0.62 -1.72 6.49; Mo -1.02 -5.18 -4.33; Mo -4.65 -2.62 -4.32; Mo 5.34 -0.04 -4.32; Mo 1.71 -1.32 -6.55; Mo -6.46 -1.35 -2.11; Mo -1.93 1.25 -6.55; O -0.12 -0.30 7.04; Mo -5.56 -0.03 -4.33; O 6.14 0.30 3.50; O -4.46 -2.35 5.02; Si 1.10 3.16 6.47; O 5.03 -1.07 5.47; Si -5.78 1.88 4.44; Mo 3.54 1.24 -6.56; Mo -0.10 3.80 -6.53; Mo 3.53 5.09 -4.34; Mo 7.18 -1.33 -2.09; Si 3.84 -0.80 6.51; Mo -0.11 -3.91 -6.54; Mo -3.75 -1.32 -6.55; Mo -3.75 -5.18 -4.33; Si -3.50 2.26 6.53; Mo -7.40 1.27 -2.11; O 1.02 1.95 7.52; O -4.88 2.19 5.73; Si 6.36 -0.85 4.61; Mo 2.60 3.84 -6.55; Mo 4.45 -1.32 -6.55; O 6.69 -2.25 3.87; Mo -2.83 3.83 -6.53; O 4.88 3.34 5.53; Mo -4.66 1.25 -6.54; Mo -2.84 -3.90 -6.56; O -0.71 -2.71 7.75; Si 0.48 0.61 8.21; O 2.16 -3.95 7.06; O 4.10 0.56 7.33; Si -5.51 -2.05 6.20; O -5.10 -0.68 6.95; O 3.79 -2.02 7.56; O 1.32 4.51 7.33; O -3.63 1.31 7.82; Mo -0.14 -0.03 -8.80; O -2.38 -4.64 7.15; O -7.28 1.64 4.96; Si -2.80 -5.89 6.22; Mo 0.82 -2.61 -8.75; Mo 6.27 1.24 -6.58; Mo -2.81 -0.04 -8.73; Mo -1.03 2.54 -8.76; O 1.70 -0.07 9.03; Mo 2.65 -0.05 -8.81; Mo 1.71 2.51 -8.78; Mo -6.47 -1.34 -6.56; O -0.71 0.93 9.25; Si 2.98 -3.23 8.26; Si -1.62 -3.89 8.36; Mo -1.95 -2.60 -8.80; Si -4.47 0.01 8.26; O 7.56 -0.46 5.63; O -3.39 -0.93 8.97; O -5.48 -3.28 7.25; O -1.54 3.39 8.94; Mo 7.15 -1.32 -6.57; Mo 3.57 -2.62 -8.78; Mo -3.73 2.53 -8.79; Si 5.36 1.03 8.23; Si 2.65 4.91 8.18; Mo -7.39 1.25 -6.56; O 2.03 -2.60 9.42; O 3.22 3.57 8.86; Mo 4.42 2.57 -8.76; Mo 0.77 5.12 -8.77; Mo -1.05 -5.17 -8.81; Mo -4.64 -2.63 -8.80; Mo 5.31 -0.02 -8.87; Si -1.10 2.29 10.04; O -0.59 -4.84 9.14; O -2.68 -3.34 9.45; Mo -5.59 -0.03 -8.80; Si 2.02 -1.16 10.17; Mo 3.55 5.07 -8.76; O 6.02 -0.27 8.90; Si -3.24 -2.00 10.15; O -8.18 0.48 7.12; O -5.68 0.35 9.29; O 5.03 1.96 9.49; Mo -3.72 -5.19 -8.86; Mo 0.68 1.20 -10.87; Mo 1.73 -1.40 -10.84; Mo -1.00 -1.41 -10.98; O 0.15 2.90 10.85; Si 3.91 2.89 10.15; Mo -2.00 1.27 -11.08; O 0.85 -1.16 11.34; O -2.24 1.87 11.12; Mo -0.13 -3.81 -10.86; O 3.41 -0.89 10.99; Mo -3.70 -1.21 -10.91; O -2.17 -1.42 11.30; Mo -0.06 3.76 -11.00; O 2.97 1.97 11.12; Mo 2.51 3.79 -10.86; Mo 3.59 1.29 -11.18; Mo -4.64 1.33 -10.84; Mo -2.79 3.84 -10.93; Si -6.03 1.65 10.18; Mo 4.39 -1.22 -11.15; O -4.57 -2.19 11.04; Mo -2.85 -4.05 -11.15; Si 6.79 -0.92 10.16; O 7.90 -1.81 9.41; O -4.89 1.84 11.32; Mo 6.16 1.41 -10.91; O 4.60 3.96 11.18; Mo -6.31 -1.30 -11.02; O -1.95 -6.12 11.03; O 5.97 -1.91 11.17; O -4.39 -4.98 11.20; Mo 7.14 -1.49 -10.90; Mo -7.56 1.16 -11.12"}, "run_times": ["relaxations with the learned potential PET-MAD, which propose the guest's sites, 3 runs (128 to 203 atoms): 73 to 725 s each on 16 vCPUs (AMD EPYC).", "r²SCAN relaxation, 2 runs (128 atoms): 162 to 606 s each on 8 vCPUs (AMD EPYC, Intel Xeon).", "r²SCAN relaxation, 8 runs (128 to 203 atoms): 347 to 1,644 s each on 16 vCPUs (AMD EPYC, Intel Xeon, Intel Xeon 6975P-C).", "r²SCAN relaxation, in which at least one calculation stopped for want of memory, 2 runs: 1,140 to 1,209 s each on 16 vCPUs (Intel Xeon).", "r²SCAN relaxation (129 atoms): 683 s on 32 vCPUs (Intel Xeon).", "r²SCAN single point, with a search for lower electronic states, in the DFT code, 2 runs (128 to 203 atoms): 38 to 187 s each on one H200.", "r²SCAN single point, with a search for lower electronic states, in the DFT code, 13 runs (128 to 203 atoms): 27 to 188 s each on one H100.", "PBEsol stresses of the perfect crystal, for its lattice, in the DFT code (1 atoms): 5 s on 16 vCPUs (AMD EPYC).", "PBEsol single point, with a search for lower electronic states, in the DFT code, 6 runs (128 to 203 atoms): 31 to 116 s each on one H100.", "PBEsol single point, with a search for lower electronic states, in the DFT code (128 atoms): 36 s on one H200.", "RPBE stresses of the perfect crystal, for its lattice, in the DFT code (1 atoms): 4 s on 16 vCPUs (AMD EPYC).", "RPBE single point, with a search for lower electronic states, in the DFT code, 4 runs (128 to 203 atoms): 19 to 148 s each on one H100.", "RPBE single point, with a search for lower electronic states, in the DFT code, 3 runs (128 to 203 atoms): 29 to 124 s each on one H200.", "r²SCAN relaxation, 2 runs (203 atoms): 14 to 48 s each on one H200.", "r²SCAN relaxation, 7 runs (203 atoms): 15 to 66 s each on one H100."]}